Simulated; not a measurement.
{"formula": "Ag2CO3", "space_group": "P2_1/m", "property": "Bader charges", "method": {"name": "r²SCAN, with Bader's analysis of the density", "program": "our DFT code", "known_error": "In our tests on over 100 crystals, our DFT code's and VASP's mean charges of an element differed by 0.01 e in the median, and by about 0.3 e at most, in perchlorates, where our DFT code's match a calculation with all the electrons."}, "notes": ["A Bader charge is not an oxidation state: in a salt it's usually smaller, and in an alloy it also counts how the atoms share the space.", "Our own script averages the atoms' charges, and gives any maximum of the density on a bond between two like atoms of a non-metal or metalloid to those atoms.", "The remaining notes are on the crystal's structure and ground state.", "r²SCAN puts Cu's and Ag's filled d levels too high, so such a compound's gap is typically 0.8 to 1.5 eV too narrow, and can close."], "structure": {"cell": {"a": 3.181, "b": 9.642, "c": 4.905, "beta": 93.65}, "sites": [["Ag", "4f", 0.2363, 0.0716, 0.2007], ["C", "2e", 0.7977, 0.25, 0.7146], ["O", "2e", -0.0256, 0.25, 0.9601], ["O", "4f", 0.2897, 0.6348, 0.4069]], "relaxed_in": "r²SCAN", "starting_structure": "a calculated one from the Alexandria database"}, "values": {"mean_charges_e": {"Ag": 0.67, "C": 2.35, "O": -1.23}, "mean_basin_volumes_Å3": {"Ag": 17.6, "C": 3.0, "O": 12.3}}, "ground_state": {"method": "r²SCAN", "program": "our DFT code", "energy_above_hull_meV_per_atom": 0, "magnetic_order": "none"}, "run_times": {"this_property": ["Our DFT code, r²SCAN single point with Bader charges (12 atoms, 252 k-points): 29 s on 4 vCPUs (AMD EPYC)."]}}